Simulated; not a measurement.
{"formula": "La4SBr5", "space_group": "C2/m", "property": "electric field gradients and quadrupole couplings", "method": {"name": "r²SCAN+rVV10", "program": "dft", "known_error": "In our tests on 74 crystals, 83 quadrupole couplings of various elements lay typically 10% from the measured ones, and within 25% four times in five, though small ones can be far off."}, "notes": ["The gradients are for atoms at rest. Vzz is the tensor's principal value of largest size. A coupling is the size of eQVzz/h, for the isotope's tabulated quadrupole moment Q (Stone, IAEA, INDC(NDS)-0833, 2021). A site's number counts its element's sites in the structure's order."], "caution": "Some of these results are doubtful; see the notes after them.", "structure": {"cell": {"a": 18.558, "b": 4.082, "c": 8.613, "beta": 105.67}, "sites": [["La", "4i", 0.1539, 0, 0.0827], ["La", "4i", 0.5007, 0, 0.2246], ["S", "2a", 0, 0, 0], ["Br", "2c", 0, 0, 0.5], ["Br", "4i", 0.3296, 0, 0.1814], ["Br", "4i", 0.33, 0, 0.6469]], "relaxed_in": "r²SCAN+rVV10", "starting_structure": "a calculated one from the Alexandria database"}, "values": {"sites": {"La1": {"Vzz_1e21_V_per_m2": 4.26, "asymmetry": 0.8, "isotope": "139La", "quadrupole_coupling_size_MHz": 21.2, "highest_NQR_line_MHz": 4.23}, "La2": {"Vzz_1e21_V_per_m2": -1.98, "asymmetry": 0.99, "isotope": "139La", "quadrupole_coupling_size_MHz": 9.87, "highest_NQR_line_MHz": 1.89}, "S": {"Vzz_1e21_V_per_m2": 1.46, "asymmetry": 0.25, "isotope": "33S", "quadrupole_coupling_size_MHz": 2.45, "highest_NQR_line_MHz": 1.24}, "Br1": {"Vzz_1e21_V_per_m2": -12.0, "asymmetry": 0.27, "Vzz_axis": "at 90° to its shortest bond (to La)", "isotope": "79Br", "quadrupole_coupling_size_MHz": 89.5, "highest_NQR_line_MHz": 45.3}, "Br2": {"Vzz_1e21_V_per_m2": 4.37, "asymmetry": 0.19, "Vzz_axis": "towards a neighbouring La", "isotope": "79Br", "quadrupole_coupling_size_MHz": 32.6, "highest_NQR_line_MHz": 16.4}, "Br3": {"Vzz_1e21_V_per_m2": -0.72, "asymmetry": 0.55, "Vzz_axis": "along b", "isotope": "79Br", "quadrupole_coupling_size_MHz": 5.36, "highest_NQR_line_MHz": 2.81}}}, "ground_state": {"method": "r²SCAN+rVV10", "program": "dft", "energy_above_hull_meV_per_atom": 11, "magnetic_order": "none"}, "notes_on_the_results": {"notes": ["By Löwdin's projections, Br1's p orbital along the axis of Vzz holds 1.89 electrons, and the two across it 1.74 each on average; Br2's p orbital along the axis of Vzz holds 1.73 electrons, and the two across it 1.80 each on average; Br3's p orbital along the axis of Vzz holds 1.77 electrons, and the two across it 1.77 each on average. These counts move charge from anions to cations, so they compare only between sites with like neighbours, and to about 0.03 electron. In our tests an imbalance of under 0.2 electron followed the gradient poorly.", "At La1, La2 and S, a coarser mesh of k-points may change the gradient by up to a quarter, or by 0.04 × 10²¹ V/m² where it is small.", "Where the asymmetry is near 1, Vzz's sign and axis say little."]}, "run_times": {"this_property": ["r²SCAN+rVV10 single point with electric field gradients, 2 runs (10 atoms): 22 s (648 k-points) and 57 s (1,280 k-points) on 16 vCPUs (Intel Xeon).", "r²SCAN+rVV10 single point (10 atoms, 288 k-points): 28 s on 16 vCPUs (Intel Xeon).", "Together these used 29 vCPU-minutes."]}}